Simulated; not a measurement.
{"formula": "Ca3Pd4Al2", "space_group": "C2/m", "property": "electric field gradients and quadrupole couplings", "method": {"name": "r²SCAN", "program": "our DFT code", "known_error": "In our tests on 74 crystals, 83 quadrupole couplings of various elements lay typically 10% from the measured ones, and within 25% four times in five, though small ones can be far off."}, "notes": ["The gradients are for atoms at rest. Vzz is the tensor's principal value of largest size. A coupling is the size of eQVzz/h, for the isotope's tabulated quadrupole moment Q (Stone, IAEA, INDC(NDS)-0833, 2021). A site's number counts its element's sites in the structure's order."], "caution": "Some of these results are doubtful; see the notes after them.", "values": {"sites": {"Ca1": {"Vzz_1e21_V_per_m2": -3.3, "asymmetry": 0.6, "isotope": "43Ca", "quadrupole_coupling_size_MHz": 3.26, "highest_NQR_line_MHz": 0.671}, "Ca2": {"Vzz_1e21_V_per_m2": -2.72, "asymmetry": 0.27, "isotope": "43Ca", "quadrupole_coupling_size_MHz": 2.69, "highest_NQR_line_MHz": 0.571}, "Pd1": {"Vzz_1e21_V_per_m2": -10.8, "asymmetry": 0.7, "isotope": "105Pd", "quadrupole_coupling_size_MHz": 172, "highest_NQR_line_MHz": 47.8}, "Pd2": {"Vzz_1e21_V_per_m2": 6.83, "asymmetry": 0.52, "isotope": "105Pd", "quadrupole_coupling_size_MHz": 109, "highest_NQR_line_MHz": 31.2}, "Al": {"Vzz_1e21_V_per_m2": 3.25, "asymmetry": 0.22, "Vzz_axis": "at 81° to its shortest bond (to Pd)", "isotope": "27Al", "quadrupole_coupling_size_MHz": 11.5, "highest_NQR_line_MHz": 3.43}}}, "structure": {"cell": {"a": 10.644, "b": 4.203, "c": 8.673, "beta": 99.92}, "sites": [["Ca", "2a", 0, 0, 0], ["Ca", "4i", 0.3789, 0, 0.6153], ["Pd", "4i", 0.0937, 0, 0.6374], ["Pd", "4i", 0.2766, 0, 0.9103], ["Al", "4i", 0.3188, 0, 0.2135]], "relaxed_in": "r²SCAN", "starting_structure": "a calculated one from the Alexandria database"}, "ground_state": {"method": "r²SCAN", "program": "our DFT code", "energy_above_hull_meV_per_atom": 36, "magnetic_order": "none"}, "notes_on_the_results": {"notes": ["By Löwdin's projections, Al's p orbital along the axis of Vzz holds 0.78 electrons, and the two across it 0.81 each on average. These counts move charge from anions to cations, so they compare only between sites with like neighbours, and to about 0.03 electron. In our tests an imbalance of under 0.2 electron followed the gradient poorly.", "The gradient at Pd1 and Pd2 is what is left of large parts that cancel. In our repeats of gradients over 0.3 × 10²¹ V/m² that passed our other checks, our DFT code's and VASP's sizes differed by over a quarter at 3 of 36 sites of Pd and 12 of 55 of Pt.", "At Ca1, Ca2, Pd1 and Pd2, a coarser mesh of k-points may change the gradient by up to a quarter, or by 0.04 × 10²¹ V/m² where it is small."]}, "run_times": {"this_property": ["Our DFT code, r²SCAN single point with electric field gradients, 2 runs (9 atoms): 17 s (2,430 k-points) and 25 s (1,080 k-points) on 16 vCPUs.", "Our DFT code, r²SCAN single point (9 atoms, 480 k-points): 17 s on 16 vCPUs (Intel Xeon).", "Together these used 16 vCPU-minutes."]}}